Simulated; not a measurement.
{"formula": "FeSi2", "space_group": "C2/m", "property": "Bader charges", "method": {"name": "r²SCAN, with Bader's analysis of the density", "program": "our DFT code", "known_error": "In our tests on over 100 crystals, our DFT code's and VASP's mean charges of an element differed by 0.01 e in the median, and by about 0.3 e at most, in perchlorates, where our DFT code's match a calculation with all the electrons."}, "notes": ["A Bader charge is not an oxidation state: in a salt it's usually smaller, and in an alloy it also counts how the atoms share the space.", "Our own script averages the atoms' charges, and gives any maximum of the density on a bond between two like atoms of a non-metal or metalloid to those atoms.", "Electrons between the atoms, as in an electride, count as an atom's unless the density has a maximum there.", "The remaining notes are on the crystal's structure and ground state.", "r²SCAN puts the magnetic metals Cr, Fe and Co too low in energy beside many of their compounds, so one that has been made can seem unstable, most of all where that element is among its competing phases."], "caution": "The crystal's structure or ground state is in some doubt; see the notes after the results.", "values": {"mean_charges_e": {"Fe": -0.6, "Si": 0.3}, "mean_basin_volumes_Å3": {"Fe": 11.8, "Si": 12.2}}, "structure": {"cell": {"a": 8.35, "b": 2.814, "c": 7.014, "beta": 118.8}, "sites": [["Fe", "4i", 0.1512, 0, 0.1966], ["Si", "4i", 0.1491, 0, 0.5402], ["Si", "4i", 0.3957, 0, 0.1022]], "relaxed_in": "r²SCAN", "starting_structure": "a calculated one from the Alexandria database"}, "ground_state": {"method": "r²SCAN", "program": "our DFT code", "energy_above_hull_meV_per_atom": 136, "magnetic_order": "ferromagnetic", "kind_of_order_is_decided_in_this_method": false}, "notes_on_the_results": {"notes": ["The remaining notes are on the crystal's structure and ground state.", "The crystal lies 136 meV per atom above another structure of this formula, a measured one (COD 2106045) in space group Cmce.", "The magnetic order is undecided, since the lowest states are too close to rank with confidence. DFT often gives a metal weak moments that the real one lacks, so this one's may not be real."]}, "run_times": {"this_property": ["Our DFT code, r²SCAN single point with Bader charges (6 atoms, 1,200 k-points, spin-polarised): 18 s on 16 vCPUs (AMD EPYC)."]}}